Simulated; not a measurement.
{"formula": "La2Zn5In", "space_group": "Cmcm", "property": "electric field gradients and quadrupole couplings", "method": {"name": "r²SCAN", "program": "dft", "known_error": "In our tests on 74 crystals, 83 quadrupole couplings of various elements lay typically 10% from the measured ones, and within 25% four times in five, though small ones can be far off."}, "notes": ["The gradients are for atoms at rest. Vzz is the tensor's principal value of largest size. A coupling is the size of eQVzz/h, for the isotope's tabulated quadrupole moment Q (Stone, IAEA, INDC(NDS)-0833, 2021). A site's number counts its element's sites in the structure's order.", "Spin–orbit coupling is left out, which can move the gradients at and beside In. In our tests it moved some heavy elements' by next to nothing, and Bi's in Bi₂Se₃ by over half."], "caution": "Some of these results are doubtful; see the notes after them.", "structure": {"cell": {"a": 4.546, "b": 16.746, "c": 9.125}, "sites": [["La", "4a", 0, 0, 0], ["La", "4c", 0, 0.2097, 0.25], ["Zn", "4c", 0, 0.399, 0.25], ["Zn", "8f", 0, 0.1836, 0.6093], ["Zn", "8f", 0, 0.3449, 0.5128], ["In", "4c", 0, 0.559, 0.25]], "relaxed_in": "r²SCAN", "starting_structure": "a calculated one from the Alexandria database"}, "values": {"sites": {"La1": {"Vzz_1e21_V_per_m2": -9.38, "asymmetry": 0.89, "isotope": "139La", "quadrupole_coupling_size_MHz": 46.7, "highest_NQR_line_MHz": 9.17}, "La2": {"Vzz_1e21_V_per_m2": 5.48, "asymmetry": 0.12, "isotope": "139La", "quadrupole_coupling_size_MHz": 27.3, "highest_NQR_line_MHz": 5.84}, "Zn1": {"Vzz_1e21_V_per_m2": 3.37, "asymmetry": 0.24, "isotope": "67Zn", "quadrupole_coupling_size_MHz": 9.96, "highest_NQR_line_MHz": 2.95}, "Zn2": {"Vzz_1e21_V_per_m2": 3.41, "asymmetry": 0.12, "isotope": "67Zn", "quadrupole_coupling_size_MHz": 10.1, "highest_NQR_line_MHz": 3.01}, "Zn3": {"Vzz_1e21_V_per_m2": 3.33, "asymmetry": 0.0, "isotope": "67Zn", "quadrupole_coupling_size_MHz": 9.83, "highest_NQR_line_MHz": 2.95}, "In": {"Vzz_1e21_V_per_m2": 0.84, "asymmetry": 0.18, "Vzz_axis": "along a", "isotope": "115In", "quadrupole_coupling_size_MHz": 15.7, "highest_NQR_line_MHz": 2.61}}}, "ground_state": {"method": "r²SCAN", "program": "dft", "energy_above_hull_meV_per_atom": 22, "magnetic_order": "none"}, "notes_on_the_results": {"notes": ["At In, a coarser mesh of k-points changes the gradient by 12%.", "By Löwdin's projections, In's p orbital along the axis of Vzz holds 0.94 electrons, and the two across it 1.03 each on average. These counts move charge from anions to cations, so they compare only between sites with like neighbours, and to about 0.03 electron. In our tests an imbalance of under 0.2 electron followed the gradient poorly.", "At La1, La2, Zn1, Zn2 and Zn3, a coarser mesh of k-points may change the gradient by up to a quarter, or by 0.04 × 10²¹ V/m² where it is small.", "Where the asymmetry is near 1, Vzz's sign and axis say little."]}, "run_times": {"this_property": ["r²SCAN single point with electric field gradients, 2 runs (16 atoms): 20 s (270 k-points) and 31 s (600 k-points) on 16 vCPUs (AMD EPYC).", "r²SCAN single point (16 atoms, 270 k-points): 30 s on 16 vCPUs (AMD EPYC).", "Together these used 22 vCPU-minutes."]}}